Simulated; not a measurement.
{"material": "amorphous La₀.₅Ti₀.₅O₁.₀₇N₀.₄₆ on monolayer MoS₂", "family": "amorphous insulators on monolayer channels", "design": {"channel": "MoS2", "host": "La", "guest": "Ti", "share": 0.5, "nitrogen": 0.3}, "what": "one cell of amorphous La₀.₅Ti₀.₅O₁.₀₇N₀.₄₆", "formula": "La20Ti20N18O43", "method": "Quenched from the melt with the learned potential PET-MAD, which also gave the vibrations, and relaxed with its cell in r²SCAN (our DFT code). The gap with vibrations is from one snapshot, so its difference from the gap at rest is noisy. A gap is at Γ. It passes over one filled level for every 20 anions, and up to as many empty ones that are spread over fewer than ten atoms. The optical permittivity is from r²SCAN in VASP.", "check_against_measurements": {"summary": "This method failed its check, against 20 barriers for holes by photoemission on MoS₂ and WS₂ of one or more layers. A change of insulator was 1.31 eV off (root mean square), where 0.5 was allowed and predicting no change gives 1.28. The values were 1.0 eV off, and the worst, one each of TiO₂ and ZnO, 2.5 eV. Three changes of channel on silica were 0.95 eV off, against 0.57. Six conduction edges by internal photoemission were from 0.4 eV too low to 1.4 eV too high. These figures are from before hydrogen was tethered to the anions in the melt. The channel's gap, which the barrier for electrons subtracts, is unchecked, as are the density, the permittivity and the bonds.", "properties": {}}, "caveats": ["By our own rule, a cell is partly crystallised if its cations' strongest Bragg peak is over half a perfect crystal's. Glassy ones have 0.15 to 0.4 of it, and some lie between.", "The hybrid's gaps of these glasses can miss those of real films by about 2 eV either way. Silica's is 9.9 eV against a measured 8.9 (Afanas'ev and Stesmans, 2000)."], "quench_ps": 13.8, "partly_crystallised": false, "density_g_cm3": 5.063, "optical_permittivity_zz": 5.124, "gap_ev": {"r2scan": 2.53, "hse06": 3.448, "dielectric_dependent_pbe0": 3.758, "dielectric_dependent_pbe0_with_vibrations": 3.541}, "cations": {"La": {"anions_around": 6.75, "median_bond_angstrom": 2.504}, "Ti": {"anions_around": 4.95, "median_bond_angstrom": 1.926}}, "largest_force_left_ev_angstrom": 0.053, "structure_from_learned_potential": {"lattice_angstrom": [[11.533, 0.0, 0.0], [0.0, 11.533, 0.0], [0.0, 0.0, 11.533]], "sites_fractional": [["O", 0.4523, 0.1619, 0.6576], ["N", 0.0909, 0.3859, 0.225], ["Ti", 0.5331, 0.4695, 0.7153], ["N", 0.8574, 0.4928, 0.7084], ["La", 0.2903, 0.2571, 0.5254], ["Ti", 0.2093, 0.8765, 0.957], ["N", 0.2757, 0.8921, 0.3115], ["Ti", 0.8294, 0.6107, 0.1089], ["O", 0.7727, 0.7131, 0.8158], ["O", 0.5931, 0.894, 0.7105], ["La", 0.6915, 0.1314, 0.0919], ["O", 0.4735, 0.2138, 0.4399], ["Ti", 0.5019, 0.9917, 0.6184], ["O", 0.3859, 0.6745, 0.7227], ["N", 0.6232, 0.591, 0.6449], ["La", 0.8911, 0.6797, 0.4067], ["La", 0.1489, 0.574, 0.1361], ["La", 0.4832, 0.2166, 0.8532], ["N", 0.5811, 0.5011, 0.3237], ["La", 0.5601, 0.7289, 0.8336], ["O", 0.0304, 0.515, 0.464], ["Ti", 0.4105, 0.5596, 0.3202], ["Ti", 0.0206, 0.3775, 0.368], ["La", 0.642, 0.8123, 0.2238], ["O", 0.3639, 0.9604, 0.693], ["O", 0.3687, 0.4855, 0.102], ["O", 0.6711, 0.3278, 0.216], ["O", 0.8852, 0.737, 0.6032], ["N", 0.3661, 0.4021, 0.3393], ["N", 0.9855, 0.108, 0.2268], ["Ti", 0.764, 0.397, 0.5871], ["N", 0.057, 0.8879, 0.994], ["N", 0.6745, 0.3167, 0.4527], ["La", 0.7928, 0.3293, 0.8689], ["N", 0.2851, 0.0217, 0.9928], ["O", 0.8199, 0.9751, 0.064], ["O", 0.7677, 0.5249, 0.4757], ["O", 0.0914, 0.257, 0.4376], ["O", 0.2748, 0.1543, 0.3263], ["N", 0.6557, 0.0909, 0.5673], ["Ti", 0.4276, 0.9602, 0.9989], ["La", 0.2699, 0.5736, 0.5973], ["La", 0.1288, 0.3397, 0.8614], ["La", 0.2759, 0.2773, 0.167], ["N", 0.8975, 0.3141, 0.5673], ["O", 0.4416, 0.6127, 0.4679], ["O", 0.7978, 0.4864, 0.0154], ["Ti", 0.3062, 0.8165, 0.7131], ["O", 0.9751, 0.6583, 0.0592], ["La", 0.1166, 0.0564, 0.3747], ["Ti", 0.5138, 0.3269, 0.3272], ["O", 0.4045, 0.8347, 0.9033], ["O", 0.8831, 0.3133, 0.3092], ["O", 0.9284, 0.0636, 0.5497], ["O", 0.4727, 0.2313, 0.2017], ["O", 0.6739, 0.7285, 0.4136], ["O", 0.2481, 0.7553, 0.0746], ["O", 0.8356, 0.7576, 0.228], ["Ti", 0.3386, 0.7835, 0.2027], ["La", 0.7965, 0.1395, 0.4085], ["O", 0.543, 0.0623, 0.96], ["O", 0.8359, 0.5331, 0.2505], ["O", 0.6641, 0.0313, 0.2755], ["La", 0.0608, 0.9085, 0.6227], ["N", 0.6376, 0.3373, 0.6996], ["O", 0.8649, 0.2398, 0.0479], ["Ti", 0.0068, 0.4688, 0.624], ["O", 0.4783, 0.9388, 0.4791], ["La", 0.5968, 0.4735, 0.0789], ["Ti", 0.5811, 0.2268, 0.5709], ["O", 0.9432, 0.9207, 0.7817], ["Ti", 0.9813, 0.2513, 0.1577], ["O", 0.7751, 0.1272, 0.8529], ["O", 0.0851, 0.5809, 0.7036], ["O", 0.6226, 0.3013, 0.9693], ["Ti", 0.7856, 0.637, 0.6813], ["O", 0.1528, 0.1026, 0.5844], ["N", 0.2558, 0.6572, 0.3016], ["La", 0.4478, 0.0409, 0.3146], ["N", 0.2301, 0.7798, 0.5631], ["Ti", 0.607, 0.602, 0.4679], ["O", 0.096, 0.2386, 0.0355], ["O", 0.3223, 0.3264, 0.9249], ["O", 0.6806, 0.6705, 0.0769], ["O", 1.0, 0.2012, 0.779], ["N", 0.1724, 0.8287, 0.7988], ["Ti", 0.3518, 0.4825, 0.9469], ["La", 0.9926, 0.7312, 0.8574], ["Ti", 0.7382, 0.4176, 0.3272], ["La", 0.7703, 0.9931, 0.7116], ["O", 0.1979, 0.525, 0.9358], ["La", 0.9639, 0.8943, 0.1686], ["O", 0.4604, 0.9037, 0.1501], ["O", 0.0467, 0.8349, 0.3939], ["N", 0.1226, 0.351, 0.6505], ["O", 0.4704, 0.6879, 0.2212], ["Ti", 0.2023, 0.7816, 0.4014], ["La", 0.9626, 0.0666, 0.937], ["O", 0.4008, 0.4146, 0.6466], ["Ti", 0.0237, 0.2123, 0.6171], ["N", 0.4998, 0.5096, 0.8754]]}, "structure_after_r2scan": {"lattice_angstrom": [[11.735, -0.039, 0.12], [-0.039, 11.349, -0.425], [0.12, -0.425, 11.532]], "sites_fractional": [["O", 0.4514, 0.1673, 0.6384], ["N", 0.0911, 0.3821, 0.2251], ["Ti", 0.5308, 0.4693, 0.7188], ["N", 0.8548, 0.5129, 0.7098], ["La", 0.2921, 0.2631, 0.5199], ["Ti", 0.2036, 0.8844, 0.9735], ["N", 0.2783, 0.8868, 0.3149], ["Ti", 0.83, 0.612, 0.1147], ["O", 0.7598, 0.736, 0.8152], ["O", 0.5914, 0.8972, 0.7029], ["La", 0.6871, 0.1366, 0.0976], ["O", 0.4775, 0.2219, 0.432], ["Ti", 0.5067, 0.9924, 0.6092], ["O", 0.3859, 0.6915, 0.7296], ["N", 0.6161, 0.5929, 0.6519], ["La", 0.8921, 0.6838, 0.4121], ["La", 0.1501, 0.5591, 0.1168], ["La", 0.5259, 0.1849, 0.837], ["N", 0.5813, 0.5033, 0.3317], ["La", 0.5541, 0.7406, 0.8378], ["O", 0.0233, 0.5167, 0.471], ["Ti", 0.4054, 0.5615, 0.3245], ["Ti", 0.02, 0.3767, 0.3687], ["La", 0.6364, 0.8093, 0.247], ["O", 0.3792, 0.982, 0.7134], ["O", 0.361, 0.4664, 0.0921], ["O", 0.6654, 0.3306, 0.2139], ["O", 0.8596, 0.7576, 0.5996], ["N", 0.3701, 0.3985, 0.3304], ["N", 0.9883, 0.1128, 0.2218], ["Ti", 0.7599, 0.4026, 0.5885], ["N", 0.0516, 0.8931, 0.9995], ["N", 0.6827, 0.3159, 0.4535], ["La", 0.8007, 0.3279, 0.8655], ["N", 0.2811, 0.0285, 0.0418], ["O", 0.8161, 0.9758, 0.0554], ["O", 0.763, 0.5313, 0.4799], ["O", 0.0864, 0.2576, 0.4385], ["O", 0.2754, 0.1525, 0.3283], ["N", 0.6541, 0.0864, 0.563], ["Ti", 0.4223, 0.9641, 0.0201], ["La", 0.2682, 0.5832, 0.6166], ["La", 0.1652, 0.2778, 0.839], ["La", 0.2813, 0.2542, 0.1564], ["N", 0.8931, 0.3155, 0.5758], ["O", 0.4356, 0.6202, 0.4735], ["O", 0.7949, 0.487, 0.0128], ["Ti", 0.3131, 0.8387, 0.7265], ["O", 0.9735, 0.6579, 0.0614], ["La", 0.1163, 0.051, 0.3661], ["Ti", 0.5131, 0.326, 0.3184], ["O", 0.3912, 0.849, 0.9089], ["O", 0.8809, 0.3181, 0.3095], ["O", 0.9408, 0.0638, 0.5292], ["O", 0.4756, 0.2123, 0.1962], ["O", 0.6674, 0.7357, 0.4307], ["O", 0.2414, 0.7493, 0.0736], ["O", 0.8311, 0.763, 0.2437], ["Ti", 0.3363, 0.772, 0.2005], ["La", 0.8044, 0.1408, 0.404], ["O", 0.543, 0.0525, 0.9754], ["O", 0.833, 0.5338, 0.251], ["O", 0.6694, 0.0275, 0.2762], ["La", 0.0774, 0.9241, 0.6294], ["N", 0.6397, 0.3386, 0.6962], ["O", 0.8634, 0.2392, 0.046], ["Ti", 0.004, 0.4788, 0.633], ["O", 0.4767, 0.9268, 0.4725], ["La", 0.5943, 0.4819, 0.0803], ["Ti", 0.5828, 0.2277, 0.5624], ["O", 0.9422, 0.9172, 0.7779], ["Ti", 0.9838, 0.2524, 0.1511], ["O", 0.7582, 0.1208, 0.8372], ["O", 0.0776, 0.6091, 0.7013], ["O", 0.6287, 0.3039, 0.9656], ["Ti", 0.7744, 0.6491, 0.68], ["O", 0.1637, 0.1108, 0.5796], ["N", 0.2565, 0.6494, 0.2982], ["La", 0.4438, 0.0373, 0.3176], ["N", 0.24, 0.7926, 0.5722], ["Ti", 0.599, 0.6081, 0.4759], ["O", 0.0931, 0.2349, 0.0208], ["O", 0.3571, 0.2926, 0.9075], ["O", 0.684, 0.6729, 0.0888], ["O", 0.0, 0.1825, 0.7632], ["N", 0.1757, 0.8523, 0.8077], ["Ti", 0.3602, 0.4539, 0.9368], ["La", 0.9862, 0.7373, 0.8538], ["Ti", 0.7361, 0.4222, 0.3306], ["La", 0.7744, 0.9705, 0.6878], ["O", 0.2076, 0.4819, 0.918], ["La", 0.9452, 0.8997, 0.165], ["O", 0.4614, 0.888, 0.1537], ["O", 0.0583, 0.832, 0.4092], ["N", 0.1156, 0.3619, 0.6573], ["O", 0.4663, 0.6715, 0.2161], ["Ti", 0.2104, 0.7789, 0.4083], ["La", 0.9484, 0.0641, 0.9319], ["O", 0.3986, 0.422, 0.6468], ["Ti", 0.0177, 0.2172, 0.6057], ["N", 0.5003, 0.5192, 0.878]]}, "run_times": ["r²SCAN and HSE06 on the channel in our DFT code, 2 runs (3 to 12 atoms): 8 to 30 s each on 16 vCPUs (AMD EPYC, Intel Xeon).", "melt, quench and vibrations of the glass with PET-MAD, 6 runs (101 atoms): 1,423 to 3,233 s each on 4 vCPUs (AMD EPYC).", "r²SCAN relaxation of the glass in our DFT code, 6 runs (101 atoms): 284 to 689 s each on 16 vCPUs (AMD EPYC, Intel Xeon).", "levels of the glass in our DFT code, once with HSE06 and twice with dielectric-dependent PBE0, 6 runs (101 atoms): 313 to 1,144 s each on 16 vCPUs (AMD EPYC, Intel Xeon).", "melt and quench of the film with PET-MAD, 16 runs (122 atoms): 1,397 to 2,246 s each on 4 vCPUs (AMD EPYC).", "relaxation of the sheet on the film with PET-MAD and D3, 16 runs (158 atoms): 361 to 714 s each on 4 vCPUs (AMD EPYC).", "r²SCAN+rVV10 relaxation of the stack in our DFT code, 16 runs (158 atoms): 100 to 171 s each on 16 vCPUs (AMD EPYC, Intel Xeon)."]}